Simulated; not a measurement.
{"molecule": "NiCl2(OH2)", "what": "The cross section and rate for the ionisation of aquadichloronickel by electrons, with its polarisability, in the gas", "formula": "H2Cl2NiO", "ligands": {"OH2": "aqua"}, "about": "Each species is calculated as one molecule in vacuum, in its lowest form found. Molecules are chosen to fill series, and some have never been made.", "series": ["The ions of MCl2(OH2), in the gas", "The ions of NiCl2L (L neutral), in the gas"], "method": {"structure": "The lowest form found of the neutral, a triplet, from starts that the learned potential OrbMol-v2 proposed. It was relaxed in ωB97X-D3(BJ), in PySCF.", "cross_section": "The binary-encounter-Bethe (BEB) model of Kim and Rudd (Phys. Rev. A 50, 3954), a formula with no fitted constant, on the binding and kinetic energies of Hartree–Fock orbitals from PySCF 2.15.1. Those are in def2-TZVP. The level with the largest share (79%) of the orbital that ωB97X-D3(BJ)'s ion lacks is moved to ωB97M-V's vertical ionisation energy, as is any that lies above that, and the others keep Hartree–Fock's energies, which are often too deep. The rates depend strongly on those levels, so they're rougher than the peak. It's the total over all the ions that a collision gives, but leaves out excitation followed by autoionisation. Orbitals of like energies are listed together. Atoms beyond Ne have that basis uncontracted, and SBKJC core potentials, after Huo and Kim (Chem. Phys. Lett. 319, 576). Ionisation from those cores is left out.", "on_G₀W₀'s_levels": "The same sum, on ωB97X-D3(BJ)'s orbitals in that basis, with their binding energies from PySCF's G₀W₀ (density-fitted, by analytic continuation), and with no level moved. Each estimates a band of the photoelectron spectrum, without spin–orbit coupling, though beyond about 20 eV a real band often breaks up into satellites. Levels that DFT puts deeper than 40 eV only keep DFT's energies, and are marked so. A level's make-up is Löwdin's, in the free atoms' orbitals. Each spin has levels of its own, which only roughly stand for the ion's multiplets.", "dipole_and_polarisability": "ωB97M-V without its VV10 term, in PySCF, with all electrons in x2c-TZVPPall and diffuse functions. The polarisability is the electronic part alone, from the dipole in small static fields."}, "checks_against_measurements": ["On 1 measured peak cross section of a transition metal's compound, BEB on Hartree–Fock's levels is off by 0.30 Å² (2.0%), but that is too few to judge. BEB on G₀W₀'s levels is off by 9.7%.", "The rates, and the cross sections away from the peak, aren't checked.", "On 23 measured first photoelectron bands of transition metals' compounds (mostly closed shells), G₀W₀ is off by a mean of 0.25 eV (2.6%) and at most 0.7 eV, which passes the limit of 5% that was set beforehand. Their deeper levels aren't checked.", "On 16 measured polarisabilities (of hydrides, halides, three metallocenes and OsO4), ωB97M-V is off by a mean of 0.31 Å³ (3.6%), which passes the limit of 6% that was set beforehand, as do its trends. It had no case like this one, so this counts as unchecked."], "doubts": ["Some of these results are doubtful; see the notes after them."], "vertical_ionisation_energy_eV": {"ωB97M-V": 10.63, "PBE0-D3(BJ)": 10.21, "r²SCAN-D4": 9.76, "B2GP-PLYP-D3(BJ)": 10.8, "CCSD(T)": 10.74}, "Hartree–Fock_orbitals_[binding_eV,kinetic_eV,electrons]": [[11.6, 35.0, 1, "moved to the ionisation energy"], [11.7, 30.0, 2], [11.9, 29.5, 1], [12.0, 23.4, 4], [12.8, 26.1, 2], [13.1, 38.6, 1], [13.3, 43.7, 1], [16.7, 89.9, 1], [16.9, 69.2, 1], [18.0, 196.9, 1], [18.5, 217.7, 2], [18.6, 94.5, 1], [19.2, 76.0, 1], [20.4, 229.9, 3], [22.0, 246.5, 1], [22.3, 52.3, 1], [22.3, 214.7, 1], [22.4, 62.4, 1], [28.4, 16.0, 3], [28.7, 21.6, 1], [39.4, 71.9, 2], [87.4, 125.7, 3], [94.5, 127.6, 3], [134.0, 66.2, 1], [140.0, 66.9, 1], [562.2, 794.4, 2]], "BEB_cross_section_Å²": {"12 eV": 0.106, "15 eV": 1.57, "20 eV": 3.98, "30 eV": 7.36, "50 eV": 10.3, "70 eV": 11.0, "100 eV": 10.9, "200 eV": 8.99, "500 eV": 5.56, "1000 eV": 3.47}, "its_peak": {"eV": 78, "Å²": 11.1}, "BEB_rate_coefficient_for_Maxwellian_electrons_m³_per_s": {"kT = 2 eV": {"value": 2e-16, "with_the_methods'_highest_and_lowest_ionisation_energies": [2e-16, 2.3e-16]}, "kT = 3 eV": {"value": 1.9e-15, "with_the_methods'_highest_and_lowest_ionisation_energies": [1.9e-15, 2.1e-15]}, "kT = 5 eV": {"value": 1.4e-14, "with_the_methods'_highest_and_lowest_ionisation_energies": [1.4e-14, 1.4e-14]}, "kT = 10 eV": {"value": 7.4e-14, "with_the_methods'_highest_and_lowest_ionisation_energies": [7.4e-14, 7.6e-14]}}, "on_G₀W₀'s_levels": {"G₀W₀_levels_[binding_eV,kinetic_eV,electrons,make-up]": [[10.7, 62.6, 1, "87% Cl 3p"], [11.0, 49.2, 1, "92% Cl 3p"], [11.1, 41.9, 1, "95% Cl 3p"], [11.2, 31.0, 1, "95% Cl 3p"], [11.2, 52.9, 1, "83% Cl 3p"], [11.5, 26.2, 2, "96% Cl 3p"], [11.5, 33.8, 1, "90% Cl 3p"], [11.8, 124.8, 1, "46% Ni 3d, 40% Cl 3p"], [12.0, 33.1, 1, "93% Cl 3p"], [12.1, 57.4, 1, "71% Cl 3p"], [12.2, 27.8, 1, "96% Cl 3p"], [12.4, 223.8, 1, "89% Ni 3d"], [13.4, 198.6, 1, "84% Ni 3d"], [13.9, 131.6, 1, "51% Ni 3d, 30% Cl 3p"], [13.9, 173.6, 1, "58% Ni 3d, 37% O 2p"], [13.9, 229.0, 1, "89% Ni 3d"], [14.6, 219.3, 1, "91% Ni 3d"], [15.1, 79.4, 1, "72% O 2p"], [15.3, 129.9, 1, "50% O 2p, 42% Ni 3d"], [15.3, 232.1, 1, "94% Ni 3d"], [15.6, 162.1, 1, "60% Ni 3d"], [17.5, 59.8, 1, "80% O 2p"], [17.8, 97.9, 1, "64% O 2p, 26% Ni 3d"], [21.2, 51.2, 2, "70% O 2p, 26% H 1s"], [24.1, 15.9, 3, "95% Cl 3s"], [24.4, 17.6, 1, "87% Cl 3s"], [34.7, 72.4, 2, "72% O 2s, 24% H 1s"], [75.7, 125.4, 3, "100% Ni 3p", "DFT's"], [78.6, 126.6, 3, "100% Ni 3p", "DFT's"], [116.7, 66.0, 1, "99% Ni 3s", "DFT's"], [119.5, 66.4, 1, "99% Ni 3s", "DFT's"], [525.6, 793.8, 2, "100% O 1s", "DFT's"]], "BEB_cross_section_Å²": {"12 eV": 0.27, "15 eV": 1.82, "20 eV": 4.38, "30 eV": 8.02, "50 eV": 11.3, "70 eV": 12.2, "100 eV": 12.1, "200 eV": 10.2, "500 eV": 6.44, "1000 eV": 4.04}, "its_peak": {"eV": 84, "Å²": 12.3}, "BEB_rate_coefficient_for_Maxwellian_electrons_m³_per_s": {"kT = 2 eV": 2.5e-16, "kT = 3 eV": 2.2e-15, "kT = 5 eV": 1.5e-14, "kT = 10 eV": 8.1e-14}, "agreement": "Its first level, at 10.66 eV, is within 1% of ωB97M-V's vertical ionisation energy without its spin–orbit shift. Its peak is 11% above that on Hartree–Fock's levels, and its rate at kT = 3 eV is 17% above theirs."}, "in_ωB97M-V": {"dipole_moment_D": 4.02, "mean_polarisability_Å³": 9.52}, "atoms_in_ωB97X-D3(BJ)_Å": "Ni 0.000 0.000 0.000; Cl -0.304 -2.105 -0.030; Cl 1.011 1.868 0.114; O -1.662 0.510 1.065; H -1.499 1.258 1.652; H -1.999 -0.231 1.584", "notes_on_the_results": {"doubts": ["In B2GP-PLYP-D3(BJ) and CCSD(T), NiCl2(OH2)⁺ at the neutral's structure slid away from the electronic state that it started in."]}, "run_times": ["ωB97X-D3(BJ) relaxations of a neutral species, with its vibrations, and its single points in four functionals and with spin–orbit coupling, and its ions at that structure, its Hartree–Fock orbitals and its dipole in small fields, in PySCF (6 atoms): 1,022 s on 4 vCPUs (Intel Xeon).", "ωB97X-D3(BJ) single points of a neutral and its cation, with the neutral's Hartree–Fock orbitals and G0W0 levels, in PySCF (6 atoms): 155 s on 4 vCPUs (Intel Xeon)."]}